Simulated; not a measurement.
{"film": "amorphous LaAlO₃", "guest": "Re", "method": "Plane-wave PAW DFT in our DFT code, at Γ, in fixed periodic cells with one added atom of the guest. Many starts were proposed by a learned potential, and r²SCAN found every structure here, with a cutoff of 330 eV, coarse grids and a held total spin. Energies are single points at those structures, with a free spin and the program's search for lower electronic states, in r²SCAN, r²SCAN+rVV10 and PBEsol at 570 eV, and in HSE06 and DD-PBE0 at 510 eV. (The cutoffs are smooth, and the program's warnings quote their upper ends, 10% higher.) Another method may prefer another site, spin or path than r²SCAN's. DD-PBE0 is PBE0 with 1/ε∞ of exact exchange, here 0.29. A full shell with a wide gap was tested for a magnetic state only in r²SCAN. There is no spin–orbit coupling, and no thermal or zero-point term. A cell's highest filled and lowest empty Kohn–Sham levels are given where they lie at the guest, shifted for its images, which can put them outside the gap.", "cells": "The film is modelled by 6 periodic cells, with no surface, which were chosen from 8 for a low energy and a wide gap. First the learned potential PET-MAD-S 1.6 quenched them from the melt at a median rate of about 60 K/ps, with springs to keep hot anions from pairing. r²SCAN, in an earlier build of our DFT code, then aged each by keeping whichever of over 100 local disturbances lowered it, and r²SCAN+rVV10 relaxed it to zero stress. This record uses 2 of them.", "check_against_measurements": "We found no measured energy of solution or charge level to check these against. Ten ions' bonds in silica, two silicate glasses and As₂Se₃ were a mean of 3.7% from those in X-ray absorption, and mostly too long, which missed our mark of 3%. The measured ions have compensating charges nearby, which these lack, and six are in a glass of another composition.", "known_errors": "Cells scatter by a median 0.14 eV, and in 10 trials another seed's first search moved the stablest energy by a mean of 0.15 eV (each about 6% of a typical one), and at worst by 0.65 eV. In cells four times as large, 9 energies at charge +1 moved by a mean of 0.02 eV (about 1%), 16 at +2 by 0.10 eV (2%), and 10 at higher charges by 0.25 eV (5%), and at worst by 0.53 eV. About a tenth of charged sites have a potential that is centred away from the guest, and can be further off. VASP's r²SCAN, at the same structures, differed from 21 energies of solution by a mean of 0.04 eV (1.5%). A search twice as hard found a site over 0.1 eV lower for 16 of 81 charges, and ended that much higher for 3. Real films have rarer and deeper sites, and other defects, than a few small cells do, and their density may differ.", "film_alone": {"atoms_in_a_cell": {"Al": 21, "La": 21, "O": 63}, "density_g_per_cm3": 4.99, "r²SCAN_permittivity_at_Γ_as_a_median_of_three_cells": {"static": 16.14, "optical": 3.48}, "gap_at_Γ_eV": {"r²SCAN": 4.15, "r²SCAN+rVV10": 4.06, "PBEsol": 3.61, "HSE06": 5.2, "DD-PBE0": 6.3}}, "definitions": "An energy of solution is that of moving one atom from its own crystal (hcp Re, relaxed in each semilocal method on a dense mesh), or from the vacuum, to the lowest site found in a cell. Any electrons go to or from the middle of that method's gap. A real contact sets another Fermi level, and each eV higher adds the charge × 1 eV, so a negative energy needn't mean that the metal dissolves. A charge is the whole cell's, and needn't be the guest's oxidation state. Its images are corrected by Kumagai and Oba's scheme. Charges from 0 to +6 were tried. A learned potential relaxed over 100 starts in a cell, in its voids and its bonds, and at each charge r²SCAN relaxed the lowest few and some others. In cell 1 r²SCAN also started from low sites found there for Au, Cr and W. In cell 2 r²SCAN also started from low sites found there for Fe, Mg and Ga. The guest replaces no atom, so a slow reaction with the film could end lower. A charge has values only if r²SCAN leaves no loose electron, hole or spin in the film in at least half of the cells, though the film's own bonds may take up or give a pair of electrons. A level under 0 or over the gap lies in a band. Two of the film's atoms count as bonded up to 0.33 Å over their covalent radii's sum, unless both are Si, Ge, B or P and they share two or more N, O or C neighbours. A bond is listed as broken or made only if their distance also changes by over 0.5 Å, and a metal's contacts with metals, Si or Ge aren't listed.", "stablest_charge_at_mid-gap": {"r²SCAN": "+2", "r²SCAN+rVV10": "+3", "PBEsol": "+4", "HSE06": "+4", "DD-PBE0": "+4"}, "its_mean_energy_of_solution_eV": {"from_its_crystal": {"r²SCAN": 2.91, "r²SCAN+rVV10": 2.73, "PBEsol": 3.2}, "from_the_free_atom": {"r²SCAN": -4.6, "r²SCAN+rVV10": -5.23, "PBEsol": -5.59, "HSE06": -4.56, "DD-PBE0": -4.79}}, "references'_moments_μB": {"the_free_atom": 5.0}, "mean_charge_levels_over_the_valence_edge_eV": {"r²SCAN": {"+6/+5": 0.65, "+5/+4": 1.64, "+4/+3": 1.92, "+3/+2": 2.05, "+2/+1": 3.06, "+1/0": 3.35}, "r²SCAN+rVV10": {"+6/+5": 0.64, "+5/+4": 1.63, "+4/+3": 1.89, "+3/+2": 2.03, "+2/+1": 3.06, "+1/0": 3.33}, "PBEsol": {"+6/+5": 0.71, "+5/+4": 1.63, "+4/+2": 1.93, "+2/+1": 2.57, "+1/0": 3.01}, "HSE06": {"+6/+5": 1.16, "+5/+4": 2.24, "+4/+3": 2.75, "+3/+2": 2.79, "+2/+1": 3.82, "+1/0": 4.13}, "DD-PBE0": {"+6/+5": 1.69, "+5/+4": 2.81, "+4/+3": 3.33, "+3/+2": 3.39, "+2/+1": 4.5, "+1/0": 4.78}}, "methods_agree_on": {"the_stablest_charge": false, "the_sign_from_its_crystal": true, "the_sign_from_the_free_atom": true}, "by_charge": {"0": {"mean_from_its_crystal_eV": {"r²SCAN": 5.16, "r²SCAN+rVV10": 5.06, "PBEsol": 5.42}, "mean_from_the_free_atom_eV": {"r²SCAN": -2.34, "r²SCAN+rVV10": -2.9, "PBEsol": -3.37, "HSE06": -1.47, "DD-PBE0": -1.37}, "r²SCAN_lowest_sites": {"cell 1": {"from_its_crystal_eV": 5.44, "film's_bonds_changed": {"broken": {"Al–O": 2, "La–O": 12}, "made": {"Al–O": 1, "La–O": 14}}, "neighbours_Å": "O 2.11, O 2.11, O 2.19, O 2.25, La 4.09", "guest's_Bader_charge_e": 0.48, "cell's_moment_μB": 1.0, "guest's_Hirshfeld_moment_μB": 0.8, "highest_filled_level": {"over_the_film's_valence_edge_eV": 3.24, "share_on_the_guest": 0.58}, "lowest_empty_level": {"over_the_film's_valence_edge_eV": 4.26, "share_on_the_guest": 0.47}, "atoms_within_3.6_Å_of_the_guest_xyz": "O -0.48 1.60 1.29; O -0.04 -1.82 -1.06; O 0.52 -0.79 1.97; O -0.30 0.71 -2.11; La -1.65 2.38 -0.53; O -2.97 -1.05 -0.05; La 1.67 1.99 1.80; La -1.68 -1.51 2.34; Al 2.09 -1.54 2.05; La -2.12 -0.88 -2.39; Al 1.04 1.70 -2.65; O 1.55 2.70 -1.31; Al -0.88 -3.32 -0.68"}, "cell 2": {"from_its_crystal_eV": 4.89, "film's_bonds_changed": {"broken": {"La–O": 1}, "made": {"La–O": 1}}, "neighbours_Å": "O 1.98, O 2.02, Al 3.11, La 3.48", "guest's_Bader_charge_e": 0.05, "cell's_moment_μB": 3.0, "guest's_Hirshfeld_moment_μB": 2.33, "highest_filled_level": {"over_the_film's_valence_edge_eV": 2.14, "share_on_the_guest": 0.62}, "lowest_empty_level": {"over_the_film's_valence_edge_eV": 3.45, "share_on_the_guest": 0.59}, "atoms_within_3.6_Å_of_the_guest_xyz": "O -1.55 -0.55 -1.10; O 1.81 0.77 0.44; Al -0.50 -1.05 -2.51; Al 2.50 -0.74 1.12; O 1.41 -1.58 2.23; Al -1.92 0.97 2.24; O -0.46 1.91 2.44; O -2.79 1.23 0.76; La 2.06 1.19 -2.10; La -2.36 1.88 -1.42; La 0.54 3.20 0.84; O -0.01 -2.70 -2.02; La 0.55 -3.36 0.70; La -3.10 -1.60 0.46; O 2.89 -2.03 -0.01; O -0.21 1.85 -3.01"}}}, "+1": {"mean_from_its_crystal_eV": {"r²SCAN": 3.89, "r²SCAN+rVV10": 3.76, "PBEsol": 4.21}, "mean_from_the_free_atom_eV": {"r²SCAN": -3.61, "r²SCAN+rVV10": -4.2, "PBEsol": -4.57, "HSE06": -3.0, "DD-PBE0": -3.01}, "r²SCAN_lowest_sites": {"cell 1": {"from_its_crystal_eV": 3.91, "charge_correction_in_that_eV": 0.04, "film's_bonds_changed": {"broken": {"Al–O": 2, "La–O": 12}, "made": {"Al–O": 1, "La–O": 13}}, "neighbours_Å": "O 2.03, O 2.07, O 2.07, O 2.23, La 4.01", "guest's_Bader_charge_e": 0.82, "cell's_moment_μB": 2.0, "guest's_Hirshfeld_moment_μB": 1.54, "highest_filled_level": {"over_the_film's_valence_edge_eV": 2.77, "share_on_the_guest": 0.63}, "lowest_empty_level": {"over_the_film's_valence_edge_eV": 3.83, "share_on_the_guest": 0.46}, "atoms_within_3.6_Å_of_the_guest_xyz": "O -0.08 -1.72 -1.08; O 0.45 -0.79 1.86; O -0.41 1.66 1.17; O -0.32 0.80 -2.05; La -1.74 2.51 -0.54; O -3.02 -0.93 -0.13; Al 2.06 -1.42 2.02; La -1.77 -1.43 2.34; La 1.70 2.27 1.78; Al 0.98 1.81 -2.65; La -2.21 -0.76 -2.46; Al -0.95 -3.21 -0.71; O 1.49 2.82 -1.30"}, "cell 2": {"from_its_crystal_eV": 3.87, "charge_correction_in_that_eV": 0.11, "film's_bonds_changed": {"broken": {"La–O": 1}, "made": {"La–O": 1}}, "neighbours_Å": "O 1.95, O 2.01, O 2.24, O 2.24, Al 2.57", "guest's_Bader_charge_e": 0.64, "cell's_moment_μB": 2.0, "guest's_Hirshfeld_moment_μB": 1.45, "highest_filled_level": {"over_the_film's_valence_edge_eV": 2.21, "share_on_the_guest": 0.62}, "lowest_empty_level": {"over_the_film's_valence_edge_eV": 3.62, "share_on_the_guest": 0.51}, "atoms_within_3.6_Å_of_the_guest_xyz": "O -0.95 -0.85 -1.47; O 2.00 0.25 0.05; O 0.01 1.20 1.89; O -2.17 0.46 0.34; Al -1.57 0.40 2.00; La 0.75 2.93 0.46; Al 2.71 -1.20 0.79; La -2.07 1.47 -1.83; O 1.63 -2.04 1.91; Al -0.23 -1.54 -2.91; La 2.33 0.75 -2.34; La -2.78 -2.06 0.15"}}}, "+2": {"mean_from_its_crystal_eV": {"r²SCAN": 2.91, "r²SCAN+rVV10": 2.73, "PBEsol": 3.45}, "mean_from_the_free_atom_eV": {"r²SCAN": -4.6, "r²SCAN+rVV10": -5.23, "PBEsol": -5.34, "HSE06": -4.22, "DD-PBE0": -4.36}, "r²SCAN_lowest_sites": {"cell 1": {"from_its_crystal_eV": 2.89, "charge_correction_in_that_eV": 0.33, "film's_bonds_changed": {"broken": {"Al–O": 2, "La–O": 13}, "made": {"Al–O": 1, "La–O": 13}}, "neighbours_Å": "O 1.99, O 2.01, O 2.05, O 2.11, La 3.95", "guest's_Bader_charge_e": 1.23, "cell's_moment_μB": 3.0, "guest's_Hirshfeld_moment_μB": 2.29, "highest_filled_level": {"over_the_film's_valence_edge_eV": 1.56, "share_on_the_guest": 0.59}, "lowest_empty_level": {"over_the_film's_valence_edge_eV": 3.39, "share_on_the_guest": 0.58}, "atoms_within_3.6_Å_of_the_guest_xyz": "O 0.36 -0.83 1.77; O -0.12 -1.72 -1.04; O -0.47 1.68 1.07; O -0.43 0.85 -1.88; O -3.06 -0.83 -0.12; Al 1.99 -1.40 2.07; Al 0.87 1.85 -2.58; La -1.93 2.64 -0.48; La 1.61 2.37 1.81; La -1.89 -1.41 2.46; Al -1.04 -3.18 -0.66; O 1.40 2.85 -1.24; La -2.31 -0.73 -2.45; O 2.63 -2.30 0.74; O 2.97 0.08 2.03"}, "cell 2": {"from_its_crystal_eV": 2.92, "charge_correction_in_that_eV": 0.38, "film's_bonds_changed": {"broken": {"Al–O": 2, "La–O": 9}, "made": {"Al–O": 3, "La–O": 12}}, "neighbours_Å": "O 1.97, O 2.01, O 2.02, O 2.08", "guest's_Bader_charge_e": 1.17, "cell's_moment_μB": 3.0, "guest's_Hirshfeld_moment_μB": 2.26, "highest_filled_level": {"over_the_film's_valence_edge_eV": 1.68, "share_on_the_guest": 0.58}, "lowest_empty_level": {"over_the_film's_valence_edge_eV": 3.48, "share_on_the_guest": 0.5}, "atoms_within_3.6_Å_of_the_guest_xyz": "O -0.87 1.44 1.03; O -1.05 -1.40 1.00; O 1.13 1.16 -1.20; O 0.81 -1.55 -1.14; Al 1.79 -0.33 -1.94; Al 0.18 -2.31 1.90; La -1.48 -2.64 -1.21; O -3.27 -0.33 -0.75; La -2.25 0.04 2.64; La -2.38 2.68 -0.23"}}}, "+3": {"mean_from_its_crystal_eV": {"r²SCAN": 2.94, "r²SCAN+rVV10": 2.73, "PBEsol": 3.36}, "mean_from_the_free_atom_eV": {"r²SCAN": -4.57, "r²SCAN+rVV10": -5.23, "PBEsol": -5.42, "HSE06": -4.41, "DD-PBE0": -4.6}, "r²SCAN_lowest_sites": {"cell 1": {"from_its_crystal_eV": 2.74, "charge_correction_in_that_eV": 0.7, "film's_bonds_changed": {"broken": {"Al–O": 1, "La–O": 9}, "made": {"La–O": 13}}, "neighbours_Å": "O 2.00, O 2.02, O 2.04, O 2.10, O 2.25", "guest's_Bader_charge_e": 1.73, "cell's_moment_μB": 4.0, "guest's_Hirshfeld_moment_μB": 2.91, "highest_filled_level": {"over_the_film's_valence_edge_eV": 0.89, "share_on_the_guest": 0.56}, "lowest_empty_level": {"over_the_film's_valence_edge_eV": 2.75, "share_on_the_guest": 0.58}, "atoms_within_3.6_Å_of_the_guest_xyz": "O 0.52 -0.82 1.76; O 0.00 -1.72 -1.06; O -0.32 1.73 1.03; O -0.28 0.92 -1.87; O -2.24 -0.20 -0.07; La -1.81 2.67 -0.54; Al 2.17 -1.37 2.05; Al 1.09 1.83 -2.56; La -2.02 -0.72 -2.58; Al -0.90 -3.21 -0.72; O 1.65 2.79 -1.18; La 1.87 2.39 1.63; La -1.60 -1.62 2.62"}, "cell 2": {"from_its_crystal_eV": 3.13, "charge_correction_in_that_eV": 0.88, "film's_bonds_changed": {"broken": {"La–O": 8}, "made": {"La–O": 8}}, "neighbours_Å": "O 1.87, O 1.88, O 1.94, O 2.09", "guest's_Bader_charge_e": 1.57, "cell's_moment_μB": 2.0, "guest's_Hirshfeld_moment_μB": 1.46, "highest_filled_level": {"over_the_film's_valence_edge_eV": 0.92, "share_on_the_guest": 0.57}, "lowest_empty_level": {"over_the_film's_valence_edge_eV": 2.35, "share_on_the_guest": 0.58}, "atoms_within_3.6_Å_of_the_guest_xyz": "O 1.83 -0.28 -0.28; O -0.47 -0.42 -1.77; O -0.21 0.94 1.68; O -2.08 0.04 0.18; Al -1.88 0.34 1.91; Al 2.57 -1.58 0.69; O 1.39 -2.17 1.84; La 0.43 3.19 0.35; La -2.35 1.36 -1.95; La 1.99 0.77 -2.61; Al -0.40 -1.50 -3.15"}}}, "+4": {"mean_from_its_crystal_eV": {"r²SCAN": 3.09, "r²SCAN+rVV10": 2.88, "PBEsol": 3.2}, "mean_from_the_free_atom_eV": {"r²SCAN": -4.41, "r²SCAN+rVV10": -5.08, "PBEsol": -5.59, "HSE06": -4.56, "DD-PBE0": -4.79}, "r²SCAN_lowest_sites": {"cell 1": {"from_its_crystal_eV": 3.3, "charge_correction_in_that_eV": 1.52, "film's_bonds_changed": {"broken": {"La–O": 8}, "made": {"La–O": 6}}, "neighbours_Å": "O 1.96, O 1.96, O 2.04, O 2.13, O 2.15, O 2.18", "guest's_Bader_charge_e": 2.21, "cell's_moment_μB": 3.0, "guest's_Hirshfeld_moment_μB": 2.12, "highest_filled_level": {"over_the_film's_valence_edge_eV": 0.94, "share_on_the_guest": 0.53}, "lowest_empty_level": {"over_the_film's_valence_edge_eV": 2.59, "share_on_the_guest": 0.5}, "atoms_within_3.6_Å_of_the_guest_xyz": "O 1.83 0.22 0.67; O -0.16 -1.87 0.58; O 0.82 -0.01 -1.87; O -0.94 0.23 1.90; O 0.02 2.14 -0.21; O -1.96 -0.45 -0.82; La -2.44 1.86 -0.82; La 2.17 -2.01 1.64; La 3.02 0.74 -1.57; La -2.59 -1.66 1.68; Al -0.32 3.34 1.08; Al -2.11 1.46 2.47; Al -2.41 -1.47 -2.21; O 1.82 -2.90 -1.11"}, "cell 2": {"from_its_crystal_eV": 2.88, "charge_correction_in_that_eV": 1.51, "film's_bonds_changed": {"broken": {"La–O": 21}, "made": {"La–O": 13}}, "neighbours_Å": "O 1.92, O 1.96, O 1.96, O 2.00, O 2.09", "guest's_Bader_charge_e": 2.08, "cell's_moment_μB": 3.0, "guest's_Hirshfeld_moment_μB": 2.08, "highest_filled_level": {"over_the_film's_valence_edge_eV": 1.47, "share_on_the_guest": 0.53}, "lowest_empty_level": {"over_the_film's_valence_edge_eV": 2.79, "share_on_the_guest": 0.47}, "atoms_within_3.6_Å_of_the_guest_xyz": "O -0.74 -1.75 -0.21; O 1.92 0.32 -0.22; O 0.17 0.93 1.72; O -0.22 0.35 -1.96; O -2.00 0.54 0.21; Al -1.59 1.03 1.87; O 1.62 -1.67 1.78; Al 2.77 -0.94 0.66; Al -0.11 -0.75 -3.33; La 2.29 1.30 -2.33; La -2.44 1.65 -1.94; La -3.10 -1.63 0.40"}}}, "+5": {"mean_from_its_crystal_eV": {"r²SCAN": 3.52, "r²SCAN+rVV10": 3.28, "PBEsol": 3.37}, "mean_from_the_free_atom_eV": {"r²SCAN": -3.98, "r²SCAN+rVV10": -4.68, "PBEsol": -5.41, "HSE06": -4.21, "DD-PBE0": -4.45}, "r²SCAN_lowest_sites": {"cell 1": {"from_its_crystal_eV": 3.96, "charge_correction_in_that_eV": 2.32, "film's_bonds_changed": {"broken": {"Al–O": 1, "La–O": 10}, "made": {"La–O": 8}}, "neighbours_Å": "O 1.86, O 1.90, O 1.96, O 2.02, O 2.13, O 2.14", "guest's_Bader_charge_e": 2.54, "cell's_moment_μB": 2.0, "guest's_Hirshfeld_moment_μB": 1.39, "highest_filled_level": {"over_the_film's_valence_edge_eV": 0.59, "share_on_the_guest": 0.51}, "lowest_empty_level": {"over_the_film's_valence_edge_eV": 1.44, "share_on_the_guest": 0.52}, "atoms_within_3.6_Å_of_the_guest_xyz": "O -0.23 -1.77 0.52; O 0.79 -0.03 -1.73; O 1.82 0.20 0.69; O -0.08 2.02 -0.04; O -1.92 -0.33 -0.85; O -0.97 0.23 1.90; La -2.51 1.93 -0.78; La 2.12 -2.05 1.65; Al -2.32 -1.48 -2.13; O 1.71 -2.88 -1.03; La 3.07 0.75 -1.51; Al -0.39 3.32 1.16"}, "cell 2": {"from_its_crystal_eV": 3.09, "charge_correction_in_that_eV": 2.39, "film's_bonds_changed": {"broken": {"Al–O": 1, "La–O": 18}, "made": {"Al–O": 1, "La–O": 13}}, "neighbours_Å": "O 1.80, O 1.89, O 1.90, O 1.93, O 2.10", "guest's_Bader_charge_e": 2.45, "cell's_moment_μB": 2.0, "guest's_Hirshfeld_moment_μB": 1.38, "highest_filled_level": {"over_the_film's_valence_edge_eV": 0.54, "share_on_the_guest": 0.51}, "lowest_empty_level": {"over_the_film's_valence_edge_eV": 2.15, "share_on_the_guest": 0.61}, "atoms_within_3.6_Å_of_the_guest_xyz": "O -0.70 -1.66 0.14; O -0.15 0.64 -1.77; O 0.21 1.06 1.56; O 1.90 0.22 -0.27; O -1.99 0.62 0.27; Al -1.55 1.18 1.90; O 1.71 -1.49 1.91; Al 2.87 -0.80 0.79; Al -0.02 -0.47 -3.20; O 0.41 -2.08 -2.68; La -2.43 1.91 -1.78; La -3.22 -1.45 0.62"}}}, "+6": {"mean_from_its_crystal_eV": {"r²SCAN": 4.96, "r²SCAN+rVV10": 4.67, "PBEsol": 4.47}, "mean_from_the_free_atom_eV": {"r²SCAN": -2.55, "r²SCAN+rVV10": -3.29, "PBEsol": -4.32, "HSE06": -2.77, "DD-PBE0": -2.99}, "r²SCAN_lowest_sites": {"cell 1": {"from_its_crystal_eV": 5.27, "charge_correction_in_that_eV": 3.39, "film's_bonds_changed": {"broken": {"Al–O": 1, "La–O": 10}, "made": {"La–O": 8}}, "neighbours_Å": "O 1.78, O 1.86, O 1.88, O 1.96, O 2.07, O 2.14", "guest's_Bader_charge_e": 2.85, "cell's_moment_μB": 1.0, "guest's_Hirshfeld_moment_μB": 0.69, "highest_filled_level": {"over_the_film's_valence_edge_eV": -0.12, "share_on_the_guest": 0.5}, "lowest_empty_level": {"over_the_film's_valence_edge_eV": 0.77, "share_on_the_guest": 0.52}, "atoms_within_3.6_Å_of_the_guest_xyz": "O -0.19 -1.69 0.53; O 0.75 0.03 -1.70; O 1.73 0.20 0.72; O -0.16 1.96 -0.05; O -1.85 -0.25 -0.90; O -1.02 0.23 1.86; La -2.59 2.00 -0.81; La 2.16 -2.06 1.67; Al -2.30 -1.44 -2.15; O 1.67 -2.85 -1.04; Al -0.43 3.31 1.14; La 3.10 0.78 -1.56"}, "cell 2": {"from_its_crystal_eV": 4.64, "charge_correction_in_that_eV": 3.59, "film's_bonds_changed": {"broken": {"Al–O": 1, "La–O": 19}, "made": {"Al–O": 1, "La–O": 12}}, "neighbours_Å": "O 1.72, O 1.87, O 1.88, O 1.88, O 1.97", "guest's_Bader_charge_e": 2.77, "cell's_moment_μB": 1.0, "guest's_Hirshfeld_moment_μB": 0.71, "highest_filled_level": {"over_the_film's_valence_edge_eV": -0.64, "share_on_the_guest": 0.51}, "lowest_empty_level": {"over_the_film's_valence_edge_eV": 0.77, "share_on_the_guest": 0.51}, "atoms_within_3.6_Å_of_the_guest_xyz": "O -0.49 -1.65 0.03; O -0.16 0.68 -1.73; O 1.85 0.17 -0.28; O 0.27 1.07 1.53; O -1.83 0.68 0.27; Al -1.47 1.26 1.95; O 1.72 -1.43 1.92; Al 2.91 -0.76 0.83; Al 0.03 -0.40 -3.21; O 0.47 -2.00 -2.68"}}}}, "run_times": ["the guest's starting places, by geometry alone, 2 runs: 6 s each on 4 vCPUs (AMD EPYC 9755).", "relaxations with a learned potential, and not DFT, 28 runs (106 atoms): 5 to 21 s each on one shared H100.", "relaxations at each charge, in r²SCAN at the searches' cutoff, in our DFT code, 2 runs (106 atoms): 521 to 527 s each on one H100.", "relaxations at each charge, in r²SCAN at the searches' cutoff, in our DFT code, 15 runs (106 atoms): 550 to 4,321 s each on 4 vCPUs (AMD EPYC 9755).", "relaxations of the film with the guest taken out, in r²SCAN at the searches' cutoff, in our DFT code, 9 runs (105 atoms): 396 to 2,065 s each on 4 vCPUs (AMD EPYC 9755).", "single points in r²SCAN, with the search for lower states, in our DFT code, 9 runs (105 atoms): 55 to 264 s each on 8 vCPUs (AMD EPYC 9755).", "single points in r²SCAN, then r²SCAN+rVV10, then PBEsol, with the search for lower states, in our DFT code, 16 runs (105 to 106 atoms): 85 to 640 s each on 8 vCPUs (AMD EPYC, AMD EPYC 9755, Intel Xeon).", "single points in HSE06, then DD-PBE0, with the search for lower states, in our DFT code, 2 runs (105 atoms): 16 to 19 s each on one H200.", "single points in HSE06, then DD-PBE0, with the search for lower states, in our DFT code, 14 runs (106 atoms): 34 to 48 s each on one H100.", "the free atom in r²SCAN, in our DFT code (1 atoms): 25 s on 8 vCPUs (AMD EPYC).", "the free atom in r²SCAN+rVV10, in our DFT code (1 atoms): 38 s on 8 vCPUs (AMD EPYC).", "the free atom in PBEsol, in our DFT code (1 atoms): 18 s on 8 vCPUs (AMD EPYC).", "the free atom in HSE06, in our DFT code (1 atoms): 29 s on 8 vCPUs (AMD EPYC).", "the free atom in DD-PBE0, in our DFT code (1 atoms): 65 s on 8 vCPUs (AMD EPYC 9755).", "the guest's own crystal, relaxed in r²SCAN, in our DFT code (2 atoms): 18 s on 8 vCPUs (AMD EPYC).", "the guest's own crystal, relaxed in r²SCAN+rVV10, in our DFT code (2 atoms): 19 s on 8 vCPUs (AMD EPYC).", "the guest's own crystal, relaxed in PBEsol, in our DFT code (2 atoms): 13 s on 8 vCPUs (AMD EPYC)."]}